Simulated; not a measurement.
{"formula": "Na2HoWO4(PO4)", "space_group": "Ibca", "property": "relaxed structure and formation energy", "method": {"name": "r²SCAN", "program": "our DFT code", "known_error": "On compounds of trivalent lanthanides with 4f in the core in our tests, it missed measured volumes by 1.5% and five formation enthalpies by 0.1 eV per atom on average. Its competing phases and elements may have used any of our builds. Put on one zero, their energies agreed within 0.13 meV per atom in nine of ten, but about one magnetic run in fifty ended in another state."}, "notes": ["A learned potential took the relaxation's first steps, and DFT finished it. No distortion of lower symmetry was looked for, except any that an order of spins or orbitals brings, so the crystal may be unstable against one.", "The values with spin–orbit coupling rest on a further run, with no atom moved. All the others leave it out. In our tests on six compounds, our DFT code and VASP differed by 0.01 eV per atom on average in the coupling's effect on the formation energy.", "The hull is built from a list of measured and predicted phases of these elements, in the same method. Most of those were relaxed by a learned potential and then loosely by DFT, which in a few left the potential's cell as it was.", "A label such as O1 counts that element's sites, in the structure's order.", "Our list of phases has no other structure of this formula, so none was compared.", "Ho is calculated as trivalent, with its 4f electrons held in the core, so their moment and levels are left out. Its PAW file is pslibrary's, regenerated with an added f projector that was set by agreement with VASP.", "Holding 4f in the core leaves false steps in formation energy from one lanthanide to the next. In our tests against measurement, and relative to La₂O₃, the sesquioxides in plain r²SCAN are bound too weakly by 0.4 eV for each Pr, 0.25 for Nd and 0.1 for Sm, and too strongly by up to 0.1 for Tb to Er and 0.2 for Tm. Gd's and Lu's, with 4f in the valence, are 0.15 and 0.2 too weak on that scale. The steps are smaller in alloys. The energy above the hull mostly cancels these steps. A frozen 4f shell overstates the lanthanides' contraction. In our r²SCAN tests against measured cells, insulators' volumes were typically 2% too large with Pr or Nd and 1 to 2% too small with Dy to Tm, against 0.5% too large with Y, La or Lu.", "The gap in r²SCAN is usually too narrow, but the 4f levels that are left out, above all Pr's and Tb's, can really lie inside a wide gap, and make the real one narrower still.", "Its values with spin–orbit coupling are our DFT code's without it, plus the changes that VASP finds in r²SCAN, since our DFT code can't add it with our PAW files that hold 4f electrons in the core."], "values": {"formation_energy_eV_per_atom": -2.774, "energy_above_hull_meV_per_atom": 24, "band_gap_eV": 5.38, "gap_is_direct": true, "least_direct_gap_eV": 5.38, "density_g_per_cm3": 4.96, "volume_Å3_per_atom": 14.26, "magnetic_order_without_4f_moments": "none", "formation_energy_with_spin_orbit_eV_per_atom": -2.764, "band_gap_with_spin_orbit_eV": 5.33, "least_direct_gap_with_spin_orbit_eV": 5.33, "dimensions_of_bonding": 3, "is_polar": false, "nearest_neighbours_Å": {"P–O": 1.53, "W–O": 1.77, "Ho–O": 2.26, "Na–O": 2.27}, "neighbours": {"Na": "6 O at 2.27 to 2.97 Å [1 more O at 3.34 Å]", "Ho": "8 O at 2.26 to 2.41 Å", "W": "4 O (2 at 1.77 and 2 at 1.79 Å) [WO₄ tetrahedron]", "P": "4 O (2 at 1.53 and 2 at 1.54 Å)", "O1": "1 W at 1.77 Å and 2 Na at 2.27 and 2.62 Å", "O2": "1 P at 1.54 Å, 2 Ho at 2.26 and 2.41 Å and 1 Na at 2.92 Å", "O3": "1 W at 1.79 Å, 1 Ho at 2.27 Å and 1 Na at 2.97 Å", "O4": "1 P at 1.53 Å, 2 Na at 2.35 and 2.44 Å and 1 Ho at 2.40 Å"}, "shortest_distances_of_other_pairs_Å": {"Na–P": 3.24, "Na–Ho": 3.62, "Na–Na": 3.66, "Na–W": 3.67, "Ho–W": 3.72, "Ho–Ho": 3.83}, "lowest_mixture_of_other_formulas": [{"formula": "Na2WO4", "space_group": "Fd-3m", "share_of_atoms": 0.538, "formation_energy_eV_per_atom": -2.339, "structure_is_from": "the Materials Project"}, {"formula": "HoPO4", "space_group": "I4_1/amd", "share_of_atoms": 0.462, "formation_energy_eV_per_atom": -3.333, "structure_is_from": "the Materials Project"}], "energy_above_that_mixture_meV_per_atom": 24}, "structure": {"cell": {"a": 6.85, "b": 12.046, "c": 17.971}, "sites": [["Na", "16f", 0.0064, 0.053, 0.1543], ["Ho", "8d", 0.25, 0.3211, 0], ["W", "8e", 0, 0.25, 0.3223], ["P", "8d", 0.25, 0.0682, 0], ["O", "16f", 0.0397, 0.1293, 0.7684], ["O", "16f", 0.0743, 0.1479, 0.0068], ["O", "16f", 0.2114, 0.227, 0.379], ["O", "16f", 0.2399, 0.0079, 0.5684]], "relaxed_in": "r²SCAN", "before_relaxation": {"source": "a calculated one from the Materials Project", "space_group": "Ibca", "cell": {"a": 6.932, "b": 12.233, "c": 18.259}, "sites": [["Na", "16f", 0.0107, 0.0597, 0.153], ["Ho", "8d", 0.25, 0.3227, 0], ["W", "8e", 0, 0.25, 0.3224], ["P", "8d", 0.25, 0.0696, 0], ["O", "16f", 0.0445, 0.1301, 0.7672], ["O", "16f", 0.0753, 0.149, 0.0082], ["O", "16f", 0.2116, 0.2239, 0.3799], ["O", "16f", 0.2349, 0.0062, 0.5677]]}}, "notes_on_the_results": {"notes": ["Through its 6 O, Na shares a face with 1 Ho, edges with 1 Na and 1 P, and corners with 2 Na (Na–O–Na 99°), 2 Ho, 3 W and 1 P. Through its 8 O, Ho shares faces with 2 Na, edges with 2 Ho and 2 P, and corners with 4 Na, 2 W and 2 P. Through its 4 O, W shares corners with 6 Na and 2 Ho. Through its 4 O, P shares edges with 2 Na and 2 Ho, and corners with 2 Na and 2 Ho.", "The formation energy is relative to bcc Na, hcp Ho (taken without spin, though weak 5d moments would lower that metal by about 20 meV per atom in r²SCAN with 4f frozen), bcc W, black P (measured enthalpies usually start from red P or else from white P, which lies higher) and O₂ molecules.", "The relaxed crystal is itself among the listed phases, one from the Materials Project, and the Materials Project or the COD lists a sample in its space group.", "No moments survive from a start with parallel spins.", "The band gap is direct, at the zone-boundary point k = (0, 0, 1). The conduction bands are as low at Γ, to within 0.01 eV. Here k is in the reciprocal axes of the conventional cell.", "In VASP's r²SCAN, the gap with spin–orbit coupling is 5.33 eV, against 5.37 eV without it."]}, "run_times": {"relaxation_and_ground_state": ["The learned potential PET-OMat, first guess at the structure, which DFT may not use (52 atoms): 12 s on 4 vCPUs (Intel Xeon).", "Our DFT code, r²SCAN single point, 2 runs (52 atoms): 16 s (16 k-points, spin-polarised) and 25 s (72 k-points) on 16 vCPUs (AMD EPYC).", "Our DFT code, r²SCAN relaxation (52 atoms, 16 k-points, 6 steps): 19 s on 16 vCPUs (AMD EPYC).", "Our DFT code, r²SCAN single point with band energies, 2 runs (52 atoms, 16 k-points): 14 s (bands at 14 k-points) and 27 s (bands at 36 k-points) on 16 vCPUs (AMD EPYC)."]}}